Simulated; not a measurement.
{"formula": "GaTe", "space_group": "C2/m", "property": "a calculation that gave no result", "of": "relaxed structure and ground state", "method": {"name": "r²SCAN-L", "program": "VASP 6.6.1", "in_general": "The crystal is relaxed with density functional theory in VASP, a plane-wave PAW code, using r²SCAN-L, a meta-GGA functional that takes the density's Laplacian in place of the orbitals' kinetic energy, with spin. DFT starts from a learned potential's guess (PET-MAD or PET-OMat) where that lies near the starting structure, and from the starting structure too where the guess goes far. A few collinear magnetic orders are tried wherever a moment survives, and the relaxation keeps the starting symmetry unless such an order lowers it. All this is at 0 K, for perfectly ordered crystals, without zero-point energy, spin–orbit coupling, a Hubbard U or long-range dispersion forces. VASP gives the energies, forces and stresses, and our own optimiser moves the atoms and the cell, with the stress corrected for the finite cutoff. With moments it converges badly in VASP at these settings. In our tests on 16 small magnets a tenth of its runs failed, and only four crystals had a result after four or more hours on 16 CPUs. Four elements that it doesn't take here converged in it to energies that seem too low by over 0.1 eV per atom, and a compound could do the same."}, "notes": ["Its times may leave out other runs that it had begun."], "structure": {"relaxed_in": null, "starting_structure": "a measured one from the Crystallography Open Database", "before_relaxation": {"space_group": "C2/m", "cell": {"a": 17.404, "b": 4.077, "c": 10.458, "beta": 104.44}, "sites": [["Ga", "4i", 0.0632, 0, 0.0827], ["Ga", "4i", 0.2589, 0, 0.6994], ["Ga", "4i", 0.3626, 0, 0.5809], ["Te", "4i", 0.0403, 0, 0.3274], ["Te", "4i", 0.3417, 0, 0.3223], ["Te", "4i", 0.3434, 0, 0.9487]]}}, "notes_on_the_results": {"notes": ["The electrons did not reach self-consistency."]}, "run_times": {"this_calculation": ["VASP, r²SCAN-L single point, 2 runs (12 atoms, 15 k-points, spin-polarised, light settings): 7.5 to 11 min each on 4 vCPUs (AMD EPYC).", "The learned potential PET-OMat, finite-difference Hessian to precondition DFT's relaxation, 5 runs (12 atoms): 8 to 11 s each on 4 vCPUs, summing to 49 s.", "VASP, r²SCAN-L relaxation, with its SCF unconverged, 4 runs (12 atoms, 15 k-points): 22 to 41 min each on 16 vCPUs (AMD EPYC), summing to 2.0 h.", "VASP, check of an input that wasn't run, unfinished, 2 runs: 2 s each on 16 vCPUs (AMD EPYC).", "VASP, r²SCAN-L relaxation, 3 runs (12 atoms, 10 k-points): from 9.1 min (5 steps) to 42 min (9 steps) on 16 vCPUs (AMD EPYC), summing to 86 min.", "Together these used 56 vCPU-hours."]}}